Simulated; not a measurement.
{"formula": "BaSrAuGeSi2", "space_group": "Fmmm", "property": "orbital make-up of the electronic states", "method": {"name": "r²SCAN, with Löwdin's projections of the states", "program": "our DFT code", "known_error": "In our tests on 61 crystals, our DFT code and VASP agreed within 0.05 eV on a centre and 1 point on a share nine times in ten, but another choice of orbitals often changes a share by 10 to 60% of itself, and typically moves a centre by 0.1 eV, or by 0.3 for an early metal's d and 0.7 for a metal's p."}, "notes": ["Our DFT code projects the states on free atoms' orbitals, made orthogonal by Löwdin's method, and our own script averages over energy, so counts and shares are approximate.", "A shell's centre is the mean energy of the middle 80% of its filled states, over all its element's atoms, and its marks are the means around their 10% and 90% points. Its count includes its share of the bonds, so a formally empty shell has one too.", "Energies are from the Fermi level, and states are counted down to −12 eV, or −17 for Ba 5p, Ge 4s, Ge 4p and Si 3p. A shell may have gaps between its marks, so its centre is a mean and needn't be a level. Weight in a distant band can pull a mark far out, and the centre too.", "Densities of states are of both spins, and are converged to about 5%, except beside narrow peaks and in dips. Those at the Fermi level are averaged over about 0.1 eV, so beside a steep edge they take in its tail.", "The rest of the states lies in shells that aren't named, such as most elements' outer s, or in no orbital, as between the atoms. Most metals' empty p shells aren't projected on, so their neighbours' counts and shares take in part of that weight.", "The empty d shells of Ba and Sr are projected on for the shares, and not for the counts.", "The d shells of Ba and Sr are wide enough to take in part of the neighbours' states, so their weight at the Fermi level can be too high.", "These states are calculated without spin–orbit coupling, which would split Au 5d and Ba 5p."], "structure": {"cell": {"a": 8.526, "b": 9.651, "c": 14.85}, "sites": [["Ba", "8f", 0.25, 0.25, 0.25], ["Sr", "8h", 0, 0.2454, 0], ["Au", "8i", 0, 0, 0.3432], ["Ge", "8i", 0, 0, 0.1619], ["Si", "16n", 0.2476, 0, 0.079]], "relaxed_in": "r²SCAN", "starting_structure": "a calculated one from the Open Quantum Materials Database"}, "values": {"filled_shells": {"Ba 5p": {"electrons_per_atom": 6.0, "centre_eV": -13.78, "lower_mark_eV": -14.0, "upper_mark_eV": -13.0}, "Au 5d": {"electrons_per_atom": 9.7, "centre_eV": -5.27, "lower_mark_eV": -6.3, "upper_mark_eV": -4.1}, "Ge 4s": {"electrons_per_atom": 1.5, "centre_eV": -8.81, "lower_mark_eV": -10.8, "upper_mark_eV": -3.7}, "Ge 4p": {"electrons_per_atom": 3.5, "centre_eV": -2.81, "lower_mark_eV": -7.2, "upper_mark_eV": -0.8}, "Si 3p": {"electrons_per_atom": 3.4, "centre_eV": -3.12, "lower_mark_eV": -7.5, "upper_mark_eV": -0.8}}, "states_at_the_fermi_level_per_eV_per_atom": 0.17, "mean_states_per_eV_per_atom_in_ranges_from_the_fermi_level": {"−1.5 to 0 eV": 0.34, "−0.3 to 0 eV": 0.12, "0 to 0.3 eV": 0.25, "0 to 1.5 eV": 0.37}, "shares_at_the_fermi_level_percent": {"Ba 5d": 29, "Si 3p": 26, "Sr 4d": 16, "Ge 4p": 13, "Au 5d": 2, "Ge 4s": 1, "the rest": 12}, "states_at_the_fermi_level_per_eV_per_atom_of_its_element": {"Ba 5d": 0.31, "Sr 4d": 0.16, "Au 5d": 0.022, "Ge 4s": 0.008, "Ge 4p": 0.14, "Si 3p": 0.14}}, "ground_state": {"method": "r²SCAN", "program": "our DFT code", "energy_above_hull_meV_per_atom": 17, "magnetic_order": "none"}, "notes_on_the_results": {"notes": ["Within 1.5 eV of the Fermi level the density of states, per eV and atom and averaged over about 0.1 eV, is highest (0.68) at −0.85 eV. It stays above half of that from −1.08 to −0.38 eV. Within 1.5 eV of the Fermi level it is lowest (0.11) at −0.15 eV."]}, "run_times": {"this_property": ["Our DFT code, r²SCAN single point with density of states, 2 runs (12 atoms, 6×6×6 k-mesh, 11×11×11 k-mesh for the density of states): 41 to 73 s each on 16 vCPUs (Intel Xeon).", "Of these, the runs added for the analysis of the shells (methods run: r²SCAN) used 11 vCPU-minutes.", "Of these, the runs added for the analysis of the Fermi level (methods run: r²SCAN) used 19 vCPU-minutes.", "A calculation may also rest on runs that weren't added for it."]}}